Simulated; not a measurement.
{"formula": "Y2NbCo2", "space_group": "Immm", "property": "magnetic ground state among collinear orders", "method": {"name": "r²SCAN", "program": "dft", "known_error": "On metals of V to Ni other than oxides and halides in our tests, it told rightly whether a magnet has a net moment or is an antiferromagnet in 82 of 96, made strong magnets' net moments 14% too large on average, and gave moments to 13 of 22 that have no magnetic order. Its competing phases and elements may have used any of our builds. Put on one zero, their energies agreed within 0.13 meV per atom in nine of ten, but about one magnetic run in fifty ended in another state."}, "notes": ["The moments are spins alone, and a site's is that within a sphere whose radius is about 0.4 of its atom's shortest bond.", "r²SCAN puts the magnetic metals Cr, Fe and Co too low in energy beside many of their compounds, so one that has been made can seem unstable, most of all where that element is among its competing phases.", "Plain r²SCAN's moments in the antiferromagnetic metals that we tested were about right where the measured ones are large, but 1 to 2 μB too high where those are about 2 μB or less. Plain r²SCAN also gives moments, small or large, to many metals that have no magnetic order."], "caution": "Some of these results are doubtful; see the notes after them.", "values": {"magnetic_order": "antiferromagnetic", "kind_of_order_is_decided_in_this_method": true, "net_moment_μB_per_formula_unit": 0.0, "site_moments_μB": {"Y": [0.04, -0.04], "Co": [0.91, -0.91]}, "list_of_orders": [{"order": "the ground state's order (spins opposed in none of the Co–Co pairs at 3.16 Å, all at 3.79 Å and half at 5.02 Å)", "energy_meV_per_magnetic_atom": -6.1}, {"order": "parallel spins (0.7 μB on Co)", "energy_meV_per_magnetic_atom": 0}, {"order": "spins opposed in all of the Co–Co pairs at 3.16 Å, none at 3.79 Å and half at 5.02 Å", "energy_meV_per_magnetic_atom": 2.9}, {"order": "spins opposed in none of the Co–Co pairs at 3.16 Å, none at 3.79 Å and all at 5.02 Å (0.6 μB on Co)", "energy_meV_per_magnetic_atom": 4.8}]}, "structure": {"cell": {"a": 3.91, "b": 5.41, "c": 9.203}, "sites": [["Y", "4i", 0, 0, 0.2963], ["Nb", "2b", 0, 0.5, 0.5], ["Co", "4g", 0, 0.2822, 0]], "relaxed_in": "r²SCAN", "starting_structure": "a calculated one from the Alexandria database"}, "ground_state": {"method": "r²SCAN", "program": "dft", "energy_above_hull_meV_per_atom": 64}, "notes_on_the_results": {"notes": ["By their coarse meshes of k-points, the list's energies can be several meV off.", "Spins are parallel out to 3.05 Å, and opposed in all of the Co–Co pairs at 3.91 Å and in all at 4.57 Å. The spins form alternating (101) layers, 3.6 Å apart.", "This is the lowest state found from 11 collinear starts. The list's distances and energies, per Co, are from rougher runs with fewer k-points, on the structure relaxed from parallel spins. With the two compared states relaxed and with the full k-points, this state lies 10.0 meV per Co below parallel spins. The list leaves out further states, from +15.4 up."]}}